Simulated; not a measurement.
{"formula": "Ba12FeSi3S20", "space_group": "Pm", "property": "effective masses", "method": {"name": "r²SCAN+rVV10 without spin–orbit coupling or phonons, as the bare bands' conductivity masses, averaged over each edge's carriers at 300 K", "program": "The DFT code and BoltzTraP2 26.3.1"}, "notes": ["A carrier's mass is the harmonic mean over directions.", "The distance to the next band is the least at one k-point, among the states within 0.1 eV of the edge.", "The moments are held in their order, which a real crystal may have lost at 300 K. Another order, even of nearly the same energy, can halve or double a heavy mass.", "Values are capped at 50 mₑ. A heavier mass is only rough, and the interpolation's noise can make it far too light.", "The remaining notes are on the crystal's structure and ground state.", "Without a U, the gap in r²SCAN+rVV10 of a compound with moments on an open d shell can be several times too narrow.", "r²SCAN+rVV10 can choose the wrong magnetic order, or give one to a crystal that really has none."], "caution": "Some of these results are doubtful; see the notes after them.", "structure": {"cell": {"a": 8.536, "b": 9.531, "c": 11.88, "beta": 91.11}, "sites": [["Ba", "1a", 0, 0, 0], ["Ba", "1a", 0.2923, 0, 0.4903], ["Ba", "1b", 0.4936, 0.5, 0.4511], ["Ba", "1b", 0.7765, 0.5, 0.9513], ["Ba", "2c", 0.3134, 0.273, 0.792], ["Ba", "2c", 0.4733, 0.2294, 0.1582], ["Ba", "2c", 0.8011, 0.2374, 0.6514], ["Ba", "2c", 0.9656, 0.2696, 0.2947], ["Fe", "1a", 0.7049, 0, 0.3831], ["Si", "1a", 0.5808, 0, 0.8753], ["Si", "1b", 0.0811, 0.5, 0.5718], ["Si", "1b", 0.1962, 0.5, 0.0706], ["S", "1a", 0.0641, 0, 0.7252], ["S", "1a", 0.2095, 0, 0.2382], ["S", "1a", 0.3691, 0, 0.9643], ["S", "1a", 0.5362, 0, 0.6989], ["S", "1a", 0.7581, 0, 0.2007], ["S", "1a", 0.9223, 0, 0.4865], ["S", "1b", 0.0383, 0.5, 0.748], ["S", "1b", 0.2398, 0.5, 0.2472], ["S", "1b", 0.406, 0.5, 0.9804], ["S", "1b", 0.5672, 0.5, 0.71], ["S", "1b", 0.7101, 0.5, 0.2058], ["S", "1b", 0.8693, 0.5, 0.4785], ["S", "2c", 0.0756, 0.3143, 0.0275], ["S", "2c", 0.2007, 0.3142, 0.5308], ["S", "2c", 0.5799, 0.1952, 0.4217], ["S", "2c", 0.7019, 0.1852, 0.918]], "relaxed_in": "r²SCAN+rVV10", "starting_structure": "a calculated one from the Materials Project"}, "values": {"electron_mass_mₑ": 3.5, "electron_masses_by_direction_mₑ": {"at 15° from the normal to the ab plane": 1.3, "at 15° from a": 13, "along b": "over 50"}, "electron_density_of_states_mass_mₑ": 3.5, "effective_density_of_conduction_states_at_300_K_per_cm3": 1.6e+20, "distance_to_the_next_conduction_band_of_its_spin_eV": 0.96, "hole_mass_mₑ": 7.5, "hole_masses_by_direction_mₑ": {"at 11° from a": 3.1, "at 11° from the normal to the ab plane": 13, "along b": "over 50"}, "hole_density_of_states_mass_mₑ": 4.4, "effective_density_of_valence_states_at_300_K_per_cm3": 2.3e+20, "distance_to_the_next_valence_band_of_its_spin_eV": 0.03}, "ground_state": {"method": "r²SCAN+rVV10", "program": "dft", "energy_above_hull_meV_per_atom": 4, "magnetic_order": "antiferromagnetic"}, "notes_on_the_results": {"notes": ["Electrons: 1.29 mₑ at 15° from the normal to the ab plane, 13.0 at 15° from a and 39000 along b, with a harmonic mean of 3.52. Their density-of-states mass, with all bands and valleys, is 3.48 mₑ. At the edge's own wavevector, the next band of its spin lies 1.07 eV higher. Among the states within 0.1 eV of the edge, that vertical distance falls to about 0.96 eV.", "Holes: 3.13 mₑ at 11° from a, 13.4 at 11° from the normal to the ab plane and 190 along b, with a harmonic mean of 7.51. Their density-of-states mass, with all bands and valleys, is 4.42 mₑ. At the edge's own wavevector, the next band of its spin lies 0.12 eV lower. Among the states within 0.1 eV of the edge, that vertical distance falls to about 0.03 eV.", "The gap of these bands, 0.43 eV, is well under HSE06's, 0.99, but HSE06 can overstate the gaps of such compounds, so either may be the nearer.", "The real crystal may be a metal, without these band edges.", "The magnetic cell is twice as large as the crystal's primitive cell. That folds the bands, so the next band can be the same one, brought from another wavevector."], "on_the_method": {"known_error": "We have no test on magnets or on bands as narrow as its electrons' and holes', whose masses depend strongly on the functional, and whose real carriers often hop as small polarons."}}, "run_times": {"this_property": ["r²SCAN+rVV10 single point with band energies, 7 runs (72 atoms, 24 k-points, spin-polarised): from 2.9 min (bands at 15 k-points) to 18 min (bands at 160 k-points) on 16 vCPUs (AMD EPYC), summing to 90 min.", "BoltzTraP2, band interpolation and Boltzmann transport (72 atoms, 22 bands, 216 irreducible k-points): 3 s on 4 vCPUs (AMD EPYC).", "Together these used 24 vCPU-hours."]}}